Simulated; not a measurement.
{"formula": "Ca2AgSi2", "space_group": "C2/m", "property": "plasma frequency and Fermi velocity", "method": {"name": "r²SCAN", "program": "The DFT code and BoltzTraP2 26.3.1", "known_error": "In our tests on 28 metals, its plasma frequencies missed the measured ones by 13% in the median and were mostly too high, most of all in the magnets Fe and FeSn, at 1.7 and 2.6 times the measured."}, "notes": ["BoltzTraP2 interpolated the bands from 707 irreducible k-points. The sums over the Fermi surface are at 300 K, without spin–orbit coupling. The plasma frequency is Drude's, unscreened. All electrons are taken to have one mean free path λ, which isn't calculated. Correlations that make electrons heavier are left out."], "values": {"plasma_frequency_eV": 3.15, "rms_fermi_velocity_1e5_m_per_s": 5.2, "resistivity_times_mean_free_path_1e-16_ohm_m2": 26.6, "lowest_plasma_frequency_eV": 2.2, "highest_plasma_frequency_eV": 3.83, "resistivity_times_mean_free_path_along_best_axis_1e-16_ohm_m2": 19.2, "resistivity_times_mean_free_path_along_worst_axis_1e-16_ohm_m2": 50.3}, "structure": {"cell": {"a": 10.705, "b": 4.433, "c": 10.592, "beta": 118.67}, "sites": [["Ca", "4i", 0.0162, 0, 0.3279], ["Ca", "4i", 0.1898, 0, 0.106], ["Ag", "4i", 0.2692, 0, 0.6495], ["Si", "4i", 0.3744, 0, 0.4398], ["Si", "4i", 0.4862, 0, 0.1067]], "relaxed_in": "r²SCAN", "starting_structure": "a calculated one from the Alexandria database"}, "ground_state": {"method": "r²SCAN", "program": "dft", "energy_above_hull_meV_per_atom": 12, "magnetic_order": "none"}, "notes_on_the_results": {"notes": ["The plasma frequency is 3.83 eV along b, 3.21 at 7° from a and 2.20 at 7° from the normal to the ab plane, with a root mean square of 3.15. On their own k-mesh, these sums have 0.31 states per eV and atom at the Fermi level.", "The resistivity times λ is 19.2 × 10⁻¹⁶ Ω m² along b, 24.5 at 4° from a and 50.3 at 4° from the normal to the ab plane, with a harmonic mean of 26.6."]}, "run_times": {"this_property": ["r²SCAN single point with band energies, 5 runs (10 atoms, 240 k-points): from 13 s (bands at 128 k-points) to 24 s (bands at 320 k-points) on 16 vCPUs (AMD EPYC), summing to 95 s.", "BoltzTraP2, band interpolation and Boltzmann transport, 3 runs (10 atoms, 4 bands): from 3 s (128 irreducible k-points) to 4 s (707 irreducible k-points) on 4 vCPUs (AMD EPYC), summing to 10 s.", "Together these used 26 vCPU-minutes."]}}